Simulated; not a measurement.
{"material": "amorphous Zr₇₂Si₂₁Al₇ oxide", "nominal_atomic_percent": {"Al": 2.36, "O": 66.27, "Si": 7.08, "Zr": 24.28}, "how_its_cells_were_made": "The learned potential PET-MAD-S 1.6 cooled 6 melts of about 99 atoms (starting temperature 3700 to 3900 K) at 81 to 86 K/ps, with its pressure corrected to DFT's, to 45% of their starting temperature, and then to 300 K in a few ps. VASP, in r²SCAN+rVV10 without spin, then relaxed each glass's atoms and volume at 0 K. Springs kept the hot anions from pairing. So fast a quench leaves more disorder than a real glass has, and the composition may really crystallise or unmix.", "cell": "Number 1 of 6. One cell's values scatter about the glass's.", "atoms_in_the_cell": {"Al": 2, "O": 65, "Si": 7, "Zr": 24}, "structure": {"method": "A learned potential's quench, last relaxed in r²SCAN+rVV10 by our DFT code.", "cubic_cell_side_angstrom": 10.841, "positions_angstrom": {"Al": [[7.96, 8.55, 8.13], [4.12, 4.01, 8.3]], "O": [[1.53, 0.63, 8.19], [3.21, 3.9, 9.8], [6.36, 5.28, 6.43], [7.98, 3.05, 9.55], [5.57, 4.84, 9.02], [1.45, 0.55, 5.23], [1.41, 3.27, 0.51], [1.86, 6.61, 3.55], [0.13, 0.88, 10.25], [10.74, 3.23, 8.61], [10.77, 6.13, 9.16], [5.6, 10.48, 9.74], [0.5, 4.1, 2.9], [6.75, 8.12, 6.88], [10.69, 0.5, 2.66], [3.54, 3.13, 5.09], [9.74, 3.11, 0.83], [3.47, 4.96, 6.75], [7.32, 6.59, 4.15], [3.96, 5.09, 2.97], [3.24, 9.46, 10.22], [3.73, 8.88, 7.65], [0.84, 6.43, 6.07], [6.56, 9.46, 1.7], [7.83, 1.96, 2.6], [5.67, 6.48, 1.31], [8.41, 5.29, 8.05], [4.89, 7.03, 4.77], [5.25, 2.84, 7.33], [5.52, 3.5, 0.79], [3.37, 1.25, 10.02], [5.93, 9.38, 4.23], [6.06, 3.56, 4.49], [4.78, 7.38, 9.59], [3.21, 2.35, 2.11], [2.99, 8.97, 5.19], [0.78, 9.32, 7.14], [4.92, 0.99, 3.54], [8.64, 10.03, 3.71], [10.68, 5.42, 0.64], [9.21, 9.8, 0.84], [7.78, 1.06, 0.34], [9.88, 6.64, 3.37], [3.76, 7.86, 2.49], [2.56, 5.94, 1.0], [8.18, 2.94, 6.53], [2.21, 7.3, 9.1], [8.5, 10.1, 8.77], [4.57, 0.24, 1.16], [7.44, 7.97, 9.73], [9.85, 2.19, 4.66], [0.17, 9.07, 4.11], [9.24, 4.91, 5.23], [10.01, 0.69, 6.82], [4.47, 0.07, 6.24], [9.26, 7.71, 7.24], [1.0, 3.78, 5.8], [7.92, 5.13, 0.03], [2.66, 2.83, 7.64], [2.62, 10.63, 2.76], [0.71, 8.25, 1.59], [7.05, 1.19, 4.98], [0.07, 8.67, 9.61], [8.09, 7.38, 1.94], [8.13, 4.55, 2.65]], "Si": [[2.54, 3.64, 6.26], [3.07, 6.37, 2.49], [3.55, 8.26, 9.14], [4.19, 10.78, 10.45], [8.38, 6.13, 2.96], [0.21, 3.99, 1.35], [3.74, 0.87, 2.41]], "Zr": [[9.8, 0.94, 1.02], [6.99, 3.74, 7.98], [1.74, 2.27, 9.48], [10.62, 10.42, 8.66], [8.06, 3.1, 4.32], [9.54, 4.62, 9.7], [4.99, 8.73, 5.9], [0.47, 7.41, 7.67], [0.93, 7.11, 10.76], [2.44, 10.49, 6.65], [10.41, 0.19, 4.67], [7.35, 9.99, 10.61], [9.74, 8.71, 2.48], [2.08, 8.89, 3.45], [6.3, 6.35, 10.31], [6.88, 0.11, 3.2], [5.95, 7.8, 2.78], [5.2, 1.77, 5.49], [3.57, 3.91, 1.0], [4.83, 5.03, 5.04], [0.33, 5.41, 4.46], [8.02, 6.32, 6.22], [7.44, 3.2, 0.83], [10.14, 2.65, 6.69]]}}, "density": {"method": "The volume that VASP's r²SCAN+rVV10 gave after the learned potential's quench.", "known_error": "It was 4% from the measured density (root mean square) in 45 oxide glasses and dense films.", "g_per_cm3": 4.54}, "thermal_conductivity": {"method": "Calculated by the harmonic theory of Allen and Feldman, in r²SCAN+rVV10 without spin, by our plane-wave PAW DFT code. That relaxed the cell's atoms again at its volume, to 0.003 eV/Å, and found its force constants by perturbation theory, at 500 eV and Γ. They were interpolated to 4×4×4 wavevectors, with the long-ranged forces of the Born charges. A mode's diffusivity sums its couplings to the others by the heat flux, and we gave that sum's delta function a Gaussian's standard deviation of 1.2 meV, which is four spacings of the lower half of the modes. The modes have Bose–Einstein statistics, and the structure is frozen at every temperature. Anharmonicity, the long free paths of sound waves, any electrons' heat and a film's interfaces are left out.", "known_error": "It usually reads low, and it failed its check on films. For about 55 bulk oxide glasses at room temperature, it gave a median 0.8 of the measured value, and 0.65 to 1.1 for eight in ten. About a quarter of those were measured as diffusivities, which we multiplied by our own heat capacities. For 19 oxide and nitride films the median was 0.8 too, but that range was 0.5 to 1.6, and it predicted the changes between one laboratory's films no better than assuming none. In–Zn and In–Ga–Zn oxides read 0.45 to 0.75, and no oxide of Hf or Zr could be checked. Other temperatures are nearly unchecked, and the cold values can be much lower still, as Si₃N₄'s was at 100 K.", "at_300_k_w_per_m_k": 0.915, "along_x_y_and_z_at_300_k_w_per_m_k": [0.925, 0.869, 0.95], "by_temperature_w_per_m_k": {"100 K": 0.45, "150 K": 0.633, "200 K": 0.761, "250 K": 0.851, "300 K": 0.915, "400 K": 0.995, "500 K": 1.04, "600 K": 1.07}}, "dielectric_response": {"method": "Perturbation theory in r²SCAN+rVV10 by our DFT code, on a shifted 2×2×2 mesh, with the ions' part from the harmonic modes at Γ. One soft mode can dominate that part in a cell.", "known_error": "These weren't themselves checked against measurements. In 356 oxide cells both constants were a median 2% above those of a method in VASP, whose static constant erred by about 25% against measured oxides. That one was 1.6 to 1.8 times too high for five of nine films with much La or Zr, and only 0.4 to 0.6 of the four highest measured constants, those of Nb₂O₅, SrTa₂O₆, LaLuO₃ and a bismuth borate.", "electronic_dielectric_constant": 3.93, "static_dielectric_constant": 17.7, "mean_born_charges_e": {"Al": 2.88, "O": -2.36, "Si": 3.55, "Zr": 5.12}}, "run_times": ["r²SCAN+rVV10 relaxation, perturbation theory with a field and Allen–Feldman sums in our DFT code (98 atoms): 601 s on 16 vCPUs (AMD EPYC)."]}